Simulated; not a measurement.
{"formula": "Sr3Pd2Sn3", "space_group": "C2/m", "property": "orbital make-up of the electronic states", "method": {"name": "r²SCAN, with Löwdin's projections of the states", "program": "our DFT code", "known_error": "In our tests on 61 crystals, our DFT code and VASP agreed within 0.05 eV on a centre and 1 point on a share nine times in ten, but another choice of orbitals often changes a share by 10 to 60% of itself, and typically moves a centre by 0.1 eV, or by 0.3 for an early metal's d and 0.7 for a metal's p."}, "notes": ["Our DFT code projects the states on free atoms' orbitals, made orthogonal by Löwdin's method, and our own script averages over energy, so counts and shares are approximate.", "A shell's centre is the mean energy of the middle 80% of its filled states, over all its element's atoms, and its marks are the means around their 10% and 90% points. Its count includes its share of the bonds, so a formally empty shell has one too.", "Energies are from the Fermi level, and states are counted down to −12 eV, or −17 for Sn 5s and Sn 5p. A shell may have gaps between its marks, so its centre is a mean and needn't be a level. Weight in a distant band can pull a mark far out, and the centre too.", "Densities of states are of both spins, and are converged to about 5%, except beside narrow peaks and in dips. Those at the Fermi level are averaged over about 0.1 eV, so beside a steep edge they take in its tail.", "The rest of the states lies in shells that aren't named, such as most elements' outer s, or in no orbital, as between the atoms. Most metals' empty p shells aren't projected on, so their neighbours' counts and shares take in part of that weight.", "The empty d shell of Sr is projected on for the shares, and not for the counts.", "The d shell of Sr is wide enough to take in part of the neighbours' states, so its weight at the Fermi level can be too high.", "These states are calculated without spin–orbit coupling, which would split Sn 5p."], "structure": {"cell": {"a": 17.484, "b": 4.7, "c": 5.596, "beta": 100.57}, "sites": [["Sr", "2a", 0, 0, 0], ["Sr", "4i", 0.155, 0, 0.573], ["Pd", "4i", 0.2173, 0, 0.0944], ["Sn", "2d", 0, 0.5, 0.5], ["Sn", "4i", 0.3561, 0, 0.9302]], "relaxed_in": "r²SCAN", "starting_structure": "a calculated one from the Alexandria database"}, "values": {"filled_shells": {"Pd 4d": {"electrons_per_atom": 9.5, "centre_eV": -3.18, "lower_mark_eV": -4.2, "upper_mark_eV": -2.1}, "Sn 5s": {"electrons_per_atom": 1.7, "centre_eV": -7.13, "lower_mark_eV": -8.3, "upper_mark_eV": -3.2}, "Sn 5p": {"electrons_per_atom": 3.3, "centre_eV": -1.92, "lower_mark_eV": -4.2, "upper_mark_eV": -0.4}}, "states_at_the_fermi_level_per_eV_per_atom": 0.51, "mean_states_per_eV_per_atom_in_ranges_from_the_fermi_level": {"−1.5 to 0 eV": 0.52, "−0.3 to 0 eV": 0.49, "0 to 0.3 eV": 0.38, "0 to 1.5 eV": 0.44}, "shares_at_the_fermi_level_percent": {"Sn 5p": 52, "Sr 4d": 23, "Pd 4d": 13, "Sn 5s": 4, "the rest": 8}, "states_at_the_fermi_level_per_eV_per_atom_of_its_element": {"Sr 4d": 0.32, "Pd 4d": 0.27, "Sn 5s": 0.051, "Sn 5p": 0.71}}, "ground_state": {"method": "r²SCAN", "program": "our DFT code", "energy_above_hull_meV_per_atom": 65, "magnetic_order": "none"}, "notes_on_the_results": {"notes": ["Within 1.5 eV of the Fermi level the density of states, per eV and atom and averaged over about 0.1 eV, is highest (0.69) at the lower end of that range. Within 1.5 eV of the Fermi level it is lowest (0.29) at +0.35 eV.", "The remaining notes are on the crystal's structure and ground state.", "Another structure of this formula, one from Alexandria in space group Cmcm, lies 21 meV per atom below the crystal."]}, "run_times": {"this_property": ["Our DFT code, r²SCAN single point with density of states, 2 runs (8 atoms, 448 k-points, 2,700-point k-mesh for the density of states): 78 to 87 s each on 16 vCPUs (Intel Xeon).", "Of these, the runs added for the analysis of the shells (methods run: r²SCAN) used 23 vCPU-minutes.", "Of these, the runs added for the analysis of the Fermi level (methods run: r²SCAN) used 21 vCPU-minutes.", "A calculation may also rest on runs that weren't added for it."]}}